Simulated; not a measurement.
{"formula": "Ba2OSe", "space_group": "Cmc2_1", "property": "Bader charges", "method": {"name": "r²SCAN+rVV10, with Bader's analysis of the density", "program": "our DFT code", "known_error": "In our tests on over 100 crystals, our DFT code's and VASP's mean charges of an element differed by 0.01 e in the median, and by about 0.3 e at most, in perchlorates, where our DFT code's match a calculation with all the electrons."}, "notes": ["Sites are numbered by element in the order of the structure's list, and are given only where an element's atoms differ by 0.05 e or more.", "A Bader charge is not an oxidation state: in a salt it's usually smaller, and in an alloy it also counts how the atoms share the space.", "Our own script averages the atoms' charges, and gives any maximum of the density on a bond between two like atoms of a non-metal or metalloid to those atoms.", "The remaining notes are on the crystal's structure and ground state.", "The gap in r²SCAN+rVV10 is typically 20 to 30% too narrow, by our tests."], "caution": "The crystal's structure or ground state is in some doubt; see the notes after the results.", "values": {"mean_charges_e": {"Ba": 1.44, "O": -1.47, "Se": -1.41}, "charges_of_unlike_sites_e": {"Ba1": 1.39, "Ba2": 1.48}, "mean_basin_volumes_Å3": {"Ba": 30.2, "O": 22.5, "Se": 44.2}}, "structure": {"cell": {"a": 4.408, "b": 16.903, "c": 6.823}, "sites": [["Ba", "4a", 0, 0.057, 0], ["Ba", "4a", 0, 0.3303, 0.0849], ["O", "4a", 0, 0.0808, 0.6406], ["Se", "4a", 0, 0.3194, 0.6038]], "relaxed_in": "r²SCAN+rVV10", "starting_structure": "a calculated one from the Open Quantum Materials Database"}, "ground_state": {"method": "r²SCAN+rVV10", "program": "our DFT code", "energy_above_hull_meV_per_atom": 142, "magnetic_order": "none"}, "notes_on_the_results": {"notes": ["The remaining notes are on the crystal's structure and ground state.", "Another structure of this formula, one built by analogy with a form of Ba₂OTe, in space group P4/nmm, lies 114 meV per atom below the crystal."]}, "run_times": {"this_property": ["Our DFT code, r²SCAN+rVV10 single point with Bader charges (8 atoms, 162 k-points): 51 s on 4 vCPUs (Intel Xeon)."]}}